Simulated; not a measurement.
{"formula": "Pd7ZnP2", "space_group": "I4/mmm", "property": "electric field gradients and quadrupole couplings", "method": {"name": "r²SCAN", "program": "dft", "known_error": "In our tests on 74 crystals, 83 quadrupole couplings of various elements lay typically 10% from the measured ones, and within 25% four times in five, though small ones can be far off."}, "notes": ["The gradients are for atoms at rest. Vzz is the tensor's principal value of largest size. A coupling is the size of eQVzz/h, for the isotope's tabulated quadrupole moment Q (Stone, IAEA, INDC(NDS)-0833, 2021). A site's number counts its element's sites in the structure's order."], "caution": "Some of these results are doubtful; see the notes after them.", "values": {"sites": {"Pd1": {"Vzz_1e21_V_per_m2": null}, "Pd2": {"Vzz_1e21_V_per_m2": null}, "Pd3": {"Vzz_1e21_V_per_m2": null}, "Zn": {"Vzz_1e21_V_per_m2": -0.15, "asymmetry": 0.0, "Vzz_axis": "along c", "isotope": "67Zn", "quadrupole_coupling_size_MHz": 0.432, "highest_NQR_line_MHz": 0.13}, "P": {"Vzz_1e21_V_per_m2": -0.41, "asymmetry": 0.0}}}, "structure": {"cell": {"a": 3.931, "c": 19.288}, "sites": [["Pd", "2a", 0, 0, 0], ["Pd", "4d", 0, 0.5, 0.25], ["Pd", "8g", 0, 0.5, 0.1024], ["Zn", "2b", 0, 0, 0.5], ["P", "4e", 0, 0, 0.1698]], "relaxed_in": "r²SCAN", "starting_structure": "a calculated one from the Alexandria database"}, "ground_state": {"method": "r²SCAN", "program": "dft", "energy_above_hull_meV_per_atom": 28, "magnetic_order": "none"}, "notes_on_the_results": {"notes": ["In 10²¹ V/m², Vzz comes out as −3.11 (asymmetry 0.00) at Pd1, −0.87 (asymmetry 0.00) at Pd2 and +1.0 (asymmetry 0.34) at Pd3. That isn't given as a value, since it's what is left of large parts that cancel, on which our codes have disagreed.", "At P, a coarser mesh of k-points may change the gradient by up to a quarter, or by 0.04 × 10²¹ V/m² where it is small."]}, "run_times": {"this_property": ["r²SCAN single point with electric field gradients, 2 runs (10 atoms): 11 s (1,600 k-points) and 17 s (2,700 k-points) on 16 vCPUs (AMD EPYC)."]}}